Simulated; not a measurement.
{"formula": "SrMg5Ge3", "space_group": "Cmcm", "property": "plasma frequency and Fermi velocity", "method": {"name": "r²SCAN", "program": "The DFT code and BoltzTraP2 26.3.1", "known_error": "In our tests on 28 metals, its plasma frequencies missed the measured ones by 13% in the median and were mostly too high, most of all in the magnets Fe and FeSn, at 1.7 and 2.6 times the measured."}, "notes": ["BoltzTraP2 interpolated the bands from 258 irreducible k-points. The sums over the Fermi surface are at 300 K, without spin–orbit coupling. The plasma frequency is Drude's, unscreened. All electrons are taken to have one mean free path λ, which isn't calculated. Correlations that make electrons heavier are left out."], "caution": "Some of these results are doubtful; see the notes after them.", "structure": {"cell": {"a": 4.421, "b": 14.655, "c": 12.8}, "sites": [["Sr", "4c", 0, 0.1428, 0.25], ["Mg", "4a", 0, 0, 0], ["Mg", "8f", 0, 0.1944, 0.5648], ["Mg", "8f", 0, 0.449, 0.1389], ["Ge", "4c", 0, 0.9065, 0.25], ["Ge", "8f", 0, 0.3761, 0.5555]], "relaxed_in": "r²SCAN", "starting_structure": "a calculated one from the Alexandria database"}, "values": {"plasma_frequency_eV": 0.58, "rms_fermi_velocity_1e5_m_per_s": 2.87, "resistivity_times_mean_free_path_1e-16_ohm_m2": 451, "lowest_plasma_frequency_eV": 0.42, "highest_plasma_frequency_eV": 0.71, "resistivity_times_mean_free_path_along_best_axis_1e-16_ohm_m2": 309, "resistivity_times_mean_free_path_along_worst_axis_1e-16_ohm_m2": 740}, "ground_state": {"method": "r²SCAN", "program": "dft", "energy_above_hull_meV_per_atom": 65, "magnetic_order": "none"}, "notes_on_the_results": {"notes": ["The plasma frequency is 0.71 eV along b, 0.56 along a and 0.42 along c, with a root mean square of 0.58. On their own k-mesh, these sums have 0.036 states per eV and atom at the Fermi level.", "The resistivity times λ is 309 × 10⁻¹⁶ Ω m² along b, 485 along a and 740 along c, with a harmonic mean of 451.", "In this method it has few carriers, whose number rests on a slight overlap of the bands, so these figures are only rough.", "The remaining notes are on the crystal's structure and ground state.", "The ground state's bands, in r²SCAN, touch or overlap only slightly, and that functional can close a real gap."]}, "run_times": {"this_property": ["r²SCAN single point with band energies, 5 runs (18 atoms, 108 k-points): from 23 s (bands at 258 k-points) to 64 s (bands at 320 k-points) on 16 vCPUs (Intel Xeon), summing to 3.5 min.", "BoltzTraP2, band interpolation and Boltzmann transport, 3 runs (18 atoms, 6 bands): from 2 s (50 irreducible k-points) to 3 s (258 irreducible k-points) on 4 vCPUs (AMD EPYC), summing to 8 s.", "Together these used 57 vCPU-minutes."]}}